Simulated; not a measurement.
{"formula": "CdGe3Br8", "space_group": "R-3m", "property": "Bader charges", "method": {"name": "r²SCAN+rVV10, with Bader's analysis of the density", "program": "our DFT code", "known_error": "In our tests on over 100 crystals, our DFT code's and VASP's mean charges of an element differed by 0.01 e in the median, and by about 0.3 e at most, in perchlorates, where our DFT code's match a calculation with all the electrons."}, "notes": ["A Bader charge is not an oxidation state: in a salt it's usually smaller, and in an alloy it also counts how the atoms share the space.", "Our own script averages the atoms' charges, and gives any maximum of the density on a bond between two like atoms of a non-metal or metalloid to those atoms.", "The remaining notes are on the crystal's structure and ground state.", "The gap of a halide in r²SCAN+rVV10 is typically 25 to 35% too narrow, by our tests."], "structure": {"cell": {"a": 7.986, "c": 19.016}, "sites": [["Cd", "3a", 0, 0, 0], ["Ge", "9e", 0.5, 0, 0], ["Br", "6c", 0, 0, 0.2486], ["Br", "18h", 0.1651, 0.8349, 0.0839]], "relaxed_in": "r²SCAN+rVV10", "starting_structure": "a calculated one from the Alexandria database"}, "values": {"mean_charges_e": {"Cd": 1.08, "Ge": 1.0, "Br": -0.51}, "mean_basin_volumes_Å3": {"Cd": 16.9, "Ge": 17.5, "Br": 34.9}}, "ground_state": {"method": "r²SCAN+rVV10", "program": "our DFT code", "energy_above_hull_meV_per_atom": 16, "magnetic_order": "none"}, "notes_on_the_results": {"notes": ["The remaining notes are on the crystal's structure and ground state.", "The crystal's relaxation began in space group C2/m with 12 atoms in the primitive cell, and ended within 0.03 Å of the higher symmetry of space group R-3m."]}, "run_times": {"this_property": ["Our DFT code, r²SCAN+rVV10 single point with Bader charges (12 atoms, 120 k-points): 17 s on 16 vCPUs (Intel Xeon)."]}}